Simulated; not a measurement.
{"formula": "SrCu3O4", "space_group": "Cmmm", "property": "shifts of the vibrations at Γ with pressure", "method": {"name": "harmonic modes at Γ, from force constants by displacements in r²SCAN, in cells with 2% less and more volume, with the shape and atoms relaxed, in the same magnetic order", "program": "The DFT code, with our own scripts for the modes and their slopes", "known_error": "We haven't tested a magnet's slopes against measurement, but in 14 insulators without moments, half of 62 measured slopes, all under 10 cm⁻¹ per GPa, were met within 0.4."}, "notes": ["A Grüneisen parameter is −d ln ν/d ln V, and a slope is that times the frequency over the bulk modulus, both at zero pressure and 0 K.", "In our tests, two codes' Grüneisen parameters differed by up to 0.15 for lines above 170 cm⁻¹, and mostly by up to 0.4 for those from 90 to 150, and none under 90 was compared. For a line near 90 cm⁻¹ that pressure softens fast, they were −5.9 and −4.4.", "Polar modes are taken at their transverse frequencies.", "The remaining notes are on the crystal's structure and ground state.", "r²SCAN can choose the wrong magnetic order, or give one to a crystal that really has none."], "caution": "The crystal's structure or ground state is in some doubt; see the notes after the results.", "structure": {"cell": {"a": 5.469, "b": 10.918, "c": 3.56}, "sites": [["Sr", "2a", 0, 0, 0], ["Cu", "2c", 0.5, 0, 0.5], ["Cu", "4j", 0, 0.249, 0.5], ["O", "8q", 0.2525, 0.126, 0.5]], "relaxed_in": "r²SCAN", "starting_structure": "a calculated one, made by putting other elements into a structure from the Materials Project or the Crystallography Open Database and relaxing it with the learned potential PET-OMat"}, "values": {"highest_mode_slope_cm-1_per_GPa": 4.1, "highest_mode_gruneisen_parameter": 0.48, "least_gruneisen_parameter_of_modes_from_50_cm-1": -0.4, "modes": [{"frequency_cm-1": 123, "symmetry": "B3g", "allowed_in": "Raman", "gruneisen_parameter": -0.1, "slope_cm-1_per_GPa": -0.2, "kinetic_energy_and_motion": "Cu 90%"}, {"frequency_cm-1": 130, "symmetry": "Au", "allowed_in": "neither Raman nor infrared", "gruneisen_parameter": 2.1, "slope_cm-1_per_GPa": 3.9, "kinetic_energy_and_motion": "O 100%"}, {"frequency_cm-1": 135, "symmetry": "B1u", "allowed_in": "infrared", "gruneisen_parameter": 2.6, "slope_cm-1_per_GPa": 5.0, "kinetic_energy_and_motion": "Sr 69%, Cu 29%"}, {"frequency_cm-1": 141, "symmetry": "B3u", "allowed_in": "infrared", "gruneisen_parameter": 2.3, "slope_cm-1_per_GPa": 4.7, "kinetic_energy_and_motion": "Sr 68%, Cu 26%"}, {"frequency_cm-1": 146, "symmetry": "B2u", "allowed_in": "infrared", "gruneisen_parameter": 2.0, "slope_cm-1_per_GPa": 4.2, "kinetic_energy_and_motion": "Sr 71%, Cu 23%"}, {"frequency_cm-1": 147, "symmetry": "B3g", "allowed_in": "Raman", "gruneisen_parameter": 1.3, "slope_cm-1_per_GPa": 2.8, "kinetic_energy_and_motion": "O 90%"}, {"frequency_cm-1": 147, "symmetry": "B1u", "allowed_in": "infrared", "gruneisen_parameter": -0.4, "slope_cm-1_per_GPa": -0.8, "kinetic_energy_and_motion": "Cu 96%"}, {"frequency_cm-1": 183, "symmetry": "B2g", "allowed_in": "Raman", "gruneisen_parameter": 1.2, "slope_cm-1_per_GPa": 3.2, "kinetic_energy_and_motion": "O 100%"}, {"frequency_cm-1": 239, "symmetry": "Ag", "allowed_in": "Raman", "gruneisen_parameter": 0.52, "slope_cm-1_per_GPa": 1.8, "kinetic_energy_and_motion": "Cu 92%"}, {"frequency_cm-1": 260, "symmetry": "B3u", "allowed_in": "infrared", "gruneisen_parameter": 0.55, "slope_cm-1_per_GPa": 2.0, "kinetic_energy_and_motion": "Cu 88%"}, {"frequency_cm-1": 269, "symmetry": "B1u", "allowed_in": "infrared", "gruneisen_parameter": 0.28, "slope_cm-1_per_GPa": 1.1, "kinetic_energy_and_motion": "O 79%, Cu 19%"}, {"frequency_cm-1": 290, "symmetry": "B1g", "allowed_in": "Raman", "gruneisen_parameter": 0.56, "slope_cm-1_per_GPa": 2.4, "kinetic_energy_and_motion": "Cu 69%, O 31%"}, {"frequency_cm-1": 310, "symmetry": "B2u", "allowed_in": "infrared", "gruneisen_parameter": 0.55, "slope_cm-1_per_GPa": 2.5, "kinetic_energy_and_motion": "Cu 88%"}, {"frequency_cm-1": 382, "symmetry": "B1g", "allowed_in": "Raman", "gruneisen_parameter": 1.05, "slope_cm-1_per_GPa": 5.8, "kinetic_energy_and_motion": "O 88%; stretches Cu–O"}, {"frequency_cm-1": 429, "symmetry": "B3u", "allowed_in": "infrared", "gruneisen_parameter": 0.92, "slope_cm-1_per_GPa": 5.7, "kinetic_energy_and_motion": "O 90%; stretches Cu–O"}, {"frequency_cm-1": 497, "symmetry": "B2u", "allowed_in": "infrared", "gruneisen_parameter": 0.78, "slope_cm-1_per_GPa": 5.5, "kinetic_energy_and_motion": "O 75%, Cu 25%; stretches Cu–O"}, {"frequency_cm-1": 505, "symmetry": "B1g", "allowed_in": "Raman", "gruneisen_parameter": 0.74, "slope_cm-1_per_GPa": 5.4, "kinetic_energy_and_motion": "O 81%, Cu 19%; stretches Cu–O"}, {"frequency_cm-1": 539, "symmetry": "B3u", "allowed_in": "infrared", "gruneisen_parameter": 0.64, "slope_cm-1_per_GPa": 5.0, "kinetic_energy_and_motion": "O 79%, Cu 21%; stretches Cu–O"}, {"frequency_cm-1": 559, "symmetry": "Ag", "allowed_in": "Raman", "gruneisen_parameter": 0.75, "slope_cm-1_per_GPa": 6.0, "kinetic_energy_and_motion": "O 96%; stretches Cu–O"}, {"frequency_cm-1": 594, "symmetry": "B2u", "allowed_in": "infrared", "gruneisen_parameter": 0.51, "slope_cm-1_per_GPa": 4.4, "kinetic_energy_and_motion": "O 92%; stretches Cu–O"}, {"frequency_cm-1": 603, "symmetry": "Ag", "allowed_in": "Raman", "gruneisen_parameter": 0.48, "slope_cm-1_per_GPa": 4.1, "kinetic_energy_and_motion": "O 96%; stretches Cu–O"}], "bulk_modulus_GPa": 70, "percent_change_of_axes_for_1_percent_of_volume": {"a": 0.1, "b": 0.09, "c": 0.81}}, "ground_state": {"method": "r²SCAN", "program": "dft", "energy_above_hull_meV_per_atom": 27, "magnetic_order": "antiferromagnetic"}, "notes_on_the_results": {"notes": ["A separate calculation of its harmonic spectrum, by frozen waves, found no imaginary mode at its own wavevectors.", "The remaining notes are on the crystal's structure and ground state.", "Without a U, the gap in r²SCAN of a compound with moments on an open d shell can be several times too narrow."]}, "run_times": {"this_property": ["r²SCAN relaxation in a fixed cell, 6 runs (16 atoms, 240 k-points, spin-polarised): from 18 s (2 steps) to 27 s (3 steps) on 16 vCPUs (AMD EPYC), summing to 2.2 min.", "r²SCAN finite-difference Γ-point phonons with their ground state, 3 runs (16 atoms, 120 k-points, spin-polarised): 2.3 to 2.6 min each on 16 vCPUs (AMD EPYC), summing to 7.2 min.", "Together these used 2.5 vCPU-hours."]}}